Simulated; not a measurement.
{"formula": "Cs2SrPuO4", "space_group": "P2/m", "property": "magnetic ground state among collinear orders", "method": {"name": "r²SCAN+U (U = 1 eV on Pu)", "program": "dft", "known_error": "Our tests don't give its error for the magnetic order of a compound of Np or Pu, and it can choose the wrong order, or give one to a crystal that really has none."}, "notes": ["The moments are spins alone, and a site's is that within a sphere whose radius is about 0.4 of its atom's shortest bond.", "A label such as O1 counts that element's sites, in the structure's order.", "The values with spin–orbit coupling rest on a further run, with no atom moved and the spins started along c. All the others leave it out. A small change in an actinide's spin doesn't show that the coupling matters little.", "The moments on plutonium are the spins alone, without the orbital moment, which opposes the spin and is usually as large or larger. The real moments on plutonium, and their order, may be quite different, or they may vanish.", "With spin–orbit coupling a gap in r²SCAN+U is usually too narrow, so it needn't be nearer the real one than the gap without."], "caution": "Some of these results are doubtful; see the notes after them.", "structure": {"cell": {"a": 6.376, "b": 3.679, "c": 7.187, "beta": 107.88}, "sites": [["Cs", "1a", 0, 0, 0], ["Cs", "1e", 0.5, 0.5, 0], ["Sr", "1f", 0, 0.5, 0.5], ["Pu", "1g", 0.5, 0, 0.5], ["O", "2m", 0.2646, 0, 0.6655], ["O", "2n", 0.2994, 0.5, 0.329]], "relaxed_in": "r²SCAN+U (U = 1 eV on Pu)", "starting_structure": "a calculated one from the Alexandria database"}, "values": {"magnetic_order": "antiferromagnetic", "kind_of_order_is_decided_in_this_method": true, "net_moment_μB_per_formula_unit": 0.0, "site_moments_μB": {"Pu": [3.56, -3.56], "O1": [0.05, -0.05]}, "with_spin_orbit": {"sizes_of_spin_moments_μB": {"Pu": 3.39}}, "without_it_on_the_same_k_points": {"sizes_of_spin_moments_μB": {"Pu": 3.56}}, "list_of_orders": [{"order": "the ground state's order (spins opposed in all of the Pu–Pu pairs at 3.68 Å, all at 6.38 Å and none at 7.19 Å)", "energy_meV_per_magnetic_atom": -2.8}, {"order": "spins opposed in all of the Pu–Pu pairs at 3.68 Å, all at 6.38 Å and all at 7.19 Å", "energy_meV_per_magnetic_atom": -2.8}, {"order": "spins opposed in all of the Pu–Pu pairs at 3.68 Å, none at 6.38 Å and none at 7.19 Å", "energy_meV_per_magnetic_atom": -2.6}, {"order": "spins opposed in all of the Pu–Pu pairs at 3.68 Å, none at 6.38 Å and all at 7.19 Å", "energy_meV_per_magnetic_atom": -2.6}, {"order": "parallel spins", "energy_meV_per_magnetic_atom": 0}]}, "ground_state": {"method": "r²SCAN+U", "program": "dft", "energy_above_hull_meV_per_atom": 0}, "notes_on_the_results": {"notes": ["By their coarse meshes of k-points, the list's energies can be several meV off.", "Spins are opposed in all of the Pu–Pu pairs at 3.68 Å. The spins form alternating (110) layers, 3.1 Å apart.", "This is the lowest state found from nine collinear starts. The list's distances and energies, per Pu, are from rougher runs with fewer k-points, on the structure relaxed from parallel spins. With the full k-points, and relaxed only where that promised a gain, this state lies 2.8 meV per Pu below parallel spins. Relaxing this order promised next to no gain, so its structure is the one to which the parallel start relaxed. The list leaves out further states, from −1.1 up.", "The electrons with a U may settle in several states, and this is the lowest that a search found in this cell."]}}